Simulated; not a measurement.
{"formula": "Y2GaAl2", "space_group": "C2/m", "property": "relaxed structure and formation energy", "method": {"name": "r²SCAN", "program": "dft", "known_error": "On alloys and other crystals with few anions or none in our tests, it missed measured formation enthalpies by 0.05 eV per atom and volumes by 1.5% on average. Its competing phases and elements may have used any of our builds. Put on one zero, their energies agreed within 0.13 meV per atom in nine of ten, but about one magnetic run in fifty ended in another state."}, "notes": ["A learned potential took the relaxation's first steps, and DFT finished it. No distortion of lower symmetry was looked for, except any that an order of spins or orbitals brings, so the crystal may be unstable against one.", "The hull is built from a list of measured and predicted phases of these elements, in the same method. Most of those were relaxed by a learned potential and then loosely by DFT, which in a few left the potential's cell as it was.", "In our tests the cohesive energies of 22 transition metals missed by 0.4 eV per atom on average, and a compound carries its elements' errors in proportion.", "The states at the Fermi level are averaged over about 0.1 eV.", "A label such as Y1 counts that element's sites, in the structure's order.", "The formation energy is relative to hcp Y (ferromagnetic in r²SCAN, unlike the real metal; the moments lower that metal by about 40 meV per Y atom), α-Ga and fcc Al.", "Our list of phases has no other structure of this formula, so none was compared."], "caution": "Some of these results are doubtful; see the notes after them.", "structure": {"cell": {"a": 10.758, "b": 4.388, "c": 10.592, "beta": 116.98}, "sites": [["Y", "4i", 0.005, 0, 0.3266], ["Y", "4i", 0.184, 0, 0.1026], ["Ga", "4i", 0.2819, 0, 0.6634], ["Al", "4i", 0.3564, 0, 0.4383], ["Al", "4i", 0.4772, 0, 0.1134]], "relaxed_in": "r²SCAN", "before_relaxation": {"source": "a calculated one from the Alexandria database", "space_group": "C2/m", "cell": {"a": 10.801, "b": 4.416, "c": 10.543, "beta": 116.72}, "sites": [["Y", "4i", 0.0071, 0, 0.327], ["Y", "4i", 0.1834, 0, 0.1003], ["Ga", "4i", 0.2804, 0, 0.666], ["Al", "4i", 0.3578, 0, 0.4373], ["Al", "4i", 0.4751, 0, 0.1132]]}}, "values": {"formation_energy_eV_per_atom": -0.581, "energy_above_hull_meV_per_atom": 73, "cohesive_energy_eV_per_atom": 4.23, "band_gap_eV": 0.0, "states_at_fermi_level_per_eV_per_atom": 0.51, "unenhanced_sommerfeld_coefficient_mJ_per_K2_per_mol_of_atoms": 1.2, "density_g_per_cm3": 4.49, "volume_Å3_per_atom": 22.28, "magnetic_order": "ferromagnetic", "kind_of_order_is_decided_in_this_method": false, "net_moment_μB_per_formula_unit": 0.61, "dimensions_of_bonding": 3, "is_polar": false, "nearest_neighbours_Å": {"Ga–Al": 2.59, "Y–Al": 3.06}, "neighbours": {"Y1": "7 Al at 3.06 to 3.41 Å, 4 Ga (3 at 3.14 and 1 at 3.46 Å) and 2 Y at 3.67 and 3.72 Å", "Y2": "6 Al at 3.08 to 3.18 Å, 2 Ga at 3.20 Å and 6 Y at 3.55 to 3.86 Å", "Ga": "4 Al (2 at 2.59, 1 at 2.60 and 1 at 2.84 Å) and 6 Y (3 at 3.14, 2 at 3.20 and 1 at 3.46 Å)", "Al1": "3 Ga (2 at 2.59 and 1 at 2.84 Å), 1 Al at 2.76 Å and 6 Y at 3.14 to 3.41 Å", "Al2": "1 Ga at 2.60 Å, 1 Al at 2.66 Å (Ga–Al–Al 108°) and 7 Y at 3.06 to 3.16 Å"}, "shortest_distances_of_other_pairs_Å": {"Ga–Ga": 3.89}, "lowest_mixture_of_other_formulas": [{"formula": "YAl2", "space_group": "Fd-3m", "share_of_atoms": 0.6, "formation_energy_eV_per_atom": -0.581, "structure_is_from": "the Materials Project"}, {"formula": "YGa", "space_group": "Cmcm", "share_of_atoms": 0.4, "formation_energy_eV_per_atom": -0.764, "structure_is_from": "the Materials Project"}], "energy_above_that_mixture_meV_per_atom": 73}, "notes_on_the_results": {"notes": ["The magnetic order is undecided, since the lowest states are too close to rank with confidence. DFT often gives a metal weak moments that the real one lacks, so this one's may not be real."]}, "run_times": {"relaxation_and_ground_state": ["The learned potential PET-MAD, first guess at the structure, which DFT may not use (10 atoms): 13 s on 4 vCPUs (AMD EPYC).", "r²SCAN single point, 2 runs (10 atoms): 9 s (192 k-points, light settings) and 17 s (48 k-points, spin-polarised) on 4 vCPUs.", "r²SCAN single point, 21 runs: from 7 s (10 atoms, 162 k-points, spin-polarised, light settings) to 3.2 min (40 atoms, 48 k-points, spin-polarised, light settings) on 16 vCPUs, summing to 11 min.", "r²SCAN relaxation, 2 runs (10 atoms, 200 k-points): 15 s (spin-polarised, 5 steps) and 18 s (6 steps) on 16 vCPUs (AMD EPYC).", "r²SCAN single point with band energies (10 atoms, 512 k-points, bands at 278 k-points, spin-polarised): 42 s on 16 vCPUs (AMD EPYC).", "Together these used 3.4 vCPU-hours."]}}